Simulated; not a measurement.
{"formula": "AuAsOSe", "space_group": "P2_1", "property": "spin–orbit splittings at the band edges", "method": {"name": "r²SCAN with spin–orbit coupling", "program": "dft", "known_error": "In our tests on 11 semiconductors with no atom heavier than tellurium, r²SCAN's split-off energies were typically 5% under the measured ones (in Carrier and Wei, arXiv:cond-mat/0403409), while its gaps are usually too narrow, and its spin splittings have had only one test against measurement (Sakano et al., arXiv:1205.3005)."}, "notes": ["The bands, and so the gap, were made self-consistent with spin–orbit coupling, with no atom moved.", "Coordinates of k are in the reciprocal axes of the conventional cell.", "The remaining notes are on the crystal's structure and ground state.", "In our tests on compounds of Rh, Ir, Pd, Pt or Au with oxygen or a halogen, the gap in r²SCAN was typically 30 to 50% narrower than HSE06's, which may itself be too wide.", "With spin–orbit coupling a gap in r²SCAN is usually too narrow, so it needn't be nearer the real one than the gap without."], "caution": "The crystal's structure or ground state is in some doubt; see the notes after the results.", "structure": {"cell": {"a": 6.915, "b": 4.604, "c": 11.895, "beta": 98.19}, "sites": [["Au", "2a", 0.0568, 0, 0.1997], ["Au", "2a", 0.3457, 0.2112, 1], ["As", "2a", 0.1405, 0.6013, 0.4674], ["As", "2a", 0.4445, 0.3976, 0.6808], ["O", "2a", 0.0848, 0.2271, 0.4888], ["O", "2a", 0.2931, 0.6658, 0.601], ["Se", "2a", 0.2175, 0.1788, 0.7996], ["Se", "2a", 0.3591, 0.265, 0.2042]], "relaxed_in": "r²SCAN", "starting_structure": "a calculated one from the Open Quantum Materials Database"}, "values": {"r²SCAN_gap_without_the_coupling_eV": 1.98, "r²SCAN_gap_with_the_coupling_eV": 1.87, "valence_top_at": "near k = (0, 0, 0.42)", "conduction_bottom_at": "near k = (0.37, 0.37, 0.08)", "valence_spin_splitting_meV": 0, "valence_spin_splitting_coefficient_α_eV_Å": 0.1, "conduction_spin_splitting_meV": 32}, "ground_state": {"method": "r²SCAN", "program": "dft", "energy_above_hull_meV_per_atom": 90, "magnetic_order": "none"}, "notes_on_the_results": {"notes": ["Without the coupling, neither edge is a threefold level that lies clear of the other bands, so no split-off energy is given.", "Spins at the valence edge: the band's two branches lie within 1 meV of each other. Near the zone-boundary point k = (0, 0, 0.5) they part by 2αk, with a linear coefficient α of 0.10 eV Å along [1 0 0] and next to nothing across it. The spins keep mostly to one axis, roughly along [3 0 1]. Their component along it makes up 98% of their squared length, with each direction of k weighted by its splitting squared. Rashba's pattern makes up 5% of the spins' squared length, with the same weights.", "Spins at the conduction edge: the band's two branches lie 32 meV apart. The edge is a valley away from the k-points at which time reversal makes them meet, so it has no linear coefficient. Of such points the band comes nearest to the edge at the zone-boundary point k = (0.5, 0.5, 0), 28 meV higher, near which its branches part by 2αk, with α of 0.16 eV Å along [0 1 0] and next to nothing across it.", "The remaining notes are on the crystal's structure and ground state.", "The crystal's relaxation moved far from the starting structure."]}, "run_times": {"this_property": ["r²SCAN+SOC single point with band energies (16 atoms, 30 k-points, with a search for the band edges over many further k-points): 2.2 min on 16 vCPUs (AMD EPYC)."]}}